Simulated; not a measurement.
{"formula": "Er4PdGa12", "space_group": "Im-3m", "property": "plasma frequency and Fermi velocity", "method": {"name": "r²SCAN", "program": "Our DFT code and BoltzTraP2 26.3.1", "known_error": "In our tests on 28 metals, its plasma frequencies missed the measured ones by 13% in the median and were mostly too high, most of all in the magnets Fe and FeSn, at 1.7 and 2.6 times the measured."}, "notes": ["BoltzTraP2 interpolated the bands from 3107 irreducible k-points. The sums over the Fermi surface are at 300 K, without spin–orbit coupling. The plasma frequency is Drude's, unscreened. All electrons are taken to have one mean free path λ, which isn't calculated. Correlations that make electrons heavier are left out.", "The remaining notes are on the crystal's structure and ground state.", "Er is calculated as trivalent, with its 4f electrons held in the core, so their moment and levels are left out. Its PAW file is pslibrary's, regenerated with an added f projector that was set by agreement with VASP."], "structure": {"cell": {"a": 8.511}, "sites": [["Er", "8c", 0.25, 0.25, 0.25], ["Pd", "2a", 0, 0, 0], ["Ga", "12d", 0.25, 0, 0.5], ["Ga", "12e", 0.2973, 0, 0]], "relaxed_in": "r²SCAN", "starting_structure": "a calculated one from the Materials Project"}, "values": {"plasma_frequency_eV": 3.54, "rms_fermi_velocity_1e5_m_per_s": 6.6, "resistivity_times_mean_free_path_1e-16_ohm_m2": 28.2}, "ground_state": {"method": "r²SCAN", "program": "our DFT code", "energy_above_hull_meV_per_atom": 0, "magnetic_order_without_4f_moments": "none"}, "notes_on_the_results": {"notes": ["On their own k-mesh, these sums have 0.20 states per eV and atom at the Fermi level."]}, "run_times": {"this_property": ["Our DFT code, r²SCAN single point with band energies (17 atoms, 6×6×6 k-mesh, bands at 20 k-points): 17 s on 4 vCPUs (AMD EPYC).", "Our DFT code, r²SCAN single point with band energies, 13 runs (17 atoms, 6×6×6 k-mesh): from 14 s (bands at 35 k-points) to 1.8 min (bands at 1,553 k-points) on 16 vCPUs (AMD EPYC), summing to 9.9 min.", "BoltzTraP2, band interpolation and Boltzmann transport, 7 runs (17 atoms, 6 bands): from 7 s (20 irreducible k-points) to 2.5 min (3,107 irreducible k-points) on 4 vCPUs (Intel Xeon), summing to 3.4 min.", "Together these used 2.9 vCPU-hours."]}}